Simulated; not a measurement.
{"formula": "Ba6AsTe2Br3", "space_group": "C2/m", "property": "Bader charges", "method": {"name": "r²SCAN+rVV10, with Bader's analysis of the density", "program": "our DFT code", "known_error": "In our tests on over 100 crystals, our DFT code's and VASP's mean charges of an element differed by 0.01 e in the median, and by about 0.3 e at most, in perchlorates, where our DFT code's match a calculation with all the electrons."}, "notes": ["A Bader charge is not an oxidation state: in a salt it's usually smaller, and in an alloy it also counts how the atoms share the space.", "Our own script averages the atoms' charges, and gives any maximum of the density on a bond between two like atoms of a non-metal or metalloid to those atoms.", "Electrons between the atoms, as in an electride, count as an atom's unless the density has a maximum there.", "The values leave out spin–orbit coupling."], "structure": {"cell": {"a": 8.394, "b": 14.513, "c": 8.088, "beta": 110.18}, "sites": [["Ba", "4i", 0.2353, 0, 0.758], ["Ba", "8j", 0.2384, 0.1581, 0.2407], ["As", "2a", 0, 0, 0], ["Te", "4g", 0, 0.3338, 0], ["Br", "2d", 0, 0.5, 0.5], ["Br", "4h", 0, 0.1712, 0.5]], "relaxed_in": "r²SCAN+rVV10", "starting_structure": "a calculated one from the Alexandria database"}, "values": {"mean_charges_e": {"Ba": 1.29, "As": -1.96, "Te": -1.5, "Br": -0.93}, "mean_basin_volumes_Å3": {"Ba": 30.7, "As": 47.1, "Te": 53.2, "Br": 41.7}}, "ground_state": {"method": "r²SCAN+rVV10", "program": "our DFT code", "energy_above_hull_meV_per_atom": 7, "magnetic_order": "none"}, "run_times": {"this_property": ["Our DFT code, r²SCAN+rVV10 single point with Bader charges (12 atoms, 6×6×6 k-mesh): 25 s on 16 vCPUs (Intel Xeon)."]}}